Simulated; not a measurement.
{"formula": "K2SrI2Br2", "space_group": "C2/m", "property": "effective masses", "method": {"name": "r²SCAN+rVV10 without spin–orbit coupling or phonons, as the bare bands' conductivity masses, averaged over each edge's carriers at 300 K", "program": "The DFT code and BoltzTraP2 26.3.1", "known_error": "In our tests against HSE06 with spin–orbit coupling, r²SCAN's mean masses were 8% off for the electrons of 12 semiconductors and 13% off for the holes of nine, which were mostly too light."}, "notes": ["A carrier's mass is the harmonic mean over directions.", "The distance to the next band is the least at one k-point, among the states within 0.1 eV of the edge.", "Spin–orbit coupling on its heavy atoms can change the masses markedly.", "Coordinates of k are in the reciprocal axes of the conventional cell.", "The remaining notes are on the crystal's structure and ground state.", "The gap of a halide in r²SCAN+rVV10 is typically 25 to 35% too narrow, by our tests.", "With spin–orbit coupling a gap in r²SCAN+rVV10 is usually too narrow, so it needn't be nearer the real one than the gap without."], "caution": "Some of these results are doubtful; see the notes after them.", "structure": {"cell": {"a": 13.691, "b": 4.505, "c": 9.712, "beta": 118.79}, "sites": [["K", "4i", 0.3485, 0, 0.3089], ["Sr", "2a", 0, 0, 0], ["I", "4i", 0.0803, 0, 0.3702], ["Br", "4i", 0.3339, 0, 0.9377]], "relaxed_in": "r²SCAN+rVV10", "starting_structure": "a calculated one from the Alexandria database"}, "values": {"electron_mass_mₑ": 0.65, "electron_masses_by_direction_mₑ": {"along b": 0.39, "along a": 0.63, "normal to the ab plane": 1.9}, "electron_density_of_states_mass_mₑ": 1.2, "effective_density_of_conduction_states_at_300_K_per_cm3": 3.1e+19, "conduction_bottom_at": "zone-boundary point k = (1, 0, 0)", "distance_to_the_next_conduction_band_eV": 0.52, "hole_mass_mₑ": 1.4, "hole_masses_by_direction_mₑ": {"along b": 0.57, "at 4° from [10−1]": 4.6, "at 21° from the normal to the ab plane": 7.3}, "hole_density_of_states_mass_mₑ": 2.3, "effective_density_of_valence_states_at_300_K_per_cm3": 8.6e+19, "valence_top_at": "zone-boundary point k = (1, 0, −0.5)", "distance_to_the_next_valence_band_eV": 0.15}, "ground_state": {"method": "r²SCAN+rVV10", "program": "dft", "energy_above_hull_meV_per_atom": 37, "magnetic_order": "none"}, "notes_on_the_results": {"notes": ["HSE06 puts the conduction bottom at Γ, so the electrons' masses may differ from these."]}, "run_times": {"this_property": ["r²SCAN+rVV10 single point with band energies, 2 runs (7 atoms, 36 k-points): 20 s (bands at 55 k-points) and 27 s (bands at 58 k-points) on 4 vCPUs (Intel Xeon).", "r²SCAN+rVV10 single point with band energies, 4 runs (7 atoms, 36 k-points): from 15 s (bands at 269 k-points) to 17 s (bands at 320 k-points) on 16 vCPUs (Intel Xeon), summing to 64 s.", "BoltzTraP2, band interpolation and Boltzmann transport (7 atoms, 4 bands, 614 irreducible k-points): 36 s on 4 vCPUs (Intel Xeon).", "Together these used 23 vCPU-minutes."]}}